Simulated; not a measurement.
{"series": "Loss of an alkene from X in Mo(NtBu)2X2, in the gas", "what_changes": "the ligand X", "about": "These values are gathered from the members' own records, and the series may have further members that aren't given here. A pair of members is compared in the methods that have both. The methods disagree on it if two put it in opposite orders, each by more than any stated margin, and it's otherwise too close to tell if one is within that margin. Signs are counted likewise. A percentage is null where the mean size is within the margin. Agreement between methods doesn't show that they're right.", "quantities": [{"quantity": "the reaction's enthalpy at 298 K, in kJ/mol", "methods_and_checks": ["Single points, in Gaussian bases, on PBE0-D3(BJ) structures, with shared vibrational and spin–orbit terms. CCSD(T) is in a triple-zeta basis, with MP2's correction to quadruple zeta. A member may never have been made. The check that follows covers only the members that are marked as within it. On 16 measured enthalpies of reductive elimination (of H2, CH4, SiH4 or a halogen, mostly from groups 13 and 14), ωB97M-V is off by a mean of 11 kJ/mol (3.7%), and passes the marks that were set beforehand."], "members": [{"member": "Mo(NtBu)2(OiPr)2 (X = OiPr, isopropoxo)", "ωB97M-V": 71.7, "PBE0-D3(BJ)": 82.1, "r²SCAN-D4": 77.2, "ωB97M(2)": 76.6}, {"member": "Mo(NtBu)2(OtBu)2 (X = OtBu, tert-butoxo)", "ωB97M-V": 75.7, "PBE0-D3(BJ)": 81.8, "r²SCAN-D4": 77.9, "ωB97M(2)": 80.2}, {"member": "Mo(NtBu)2(StBu)2 (X = StBu, tert-butanethiolato)", "ωB97M-V": 79.9, "PBE0-D3(BJ)": 89.3, "r²SCAN-D4": 80.3, "ωB97M(2)": 85.8}], "agreement": {"margin": 4.0, "all methods": {"on_each_member's_sign": {"agree": 3, "disagree": 0}, "on_each_pair's_order": {"agree": 0, "disagree": 0, "too_close_to_tell": 3}}, "PBE0-D3(BJ) against ωB97M-V": {"on_each_member's_sign": {"agree": 3, "disagree": 0}, "on_each_pair's_order": {"agree": 2, "disagree": 0, "too_close_to_tell": 1}, "mean_difference": 8.63, "mean_absolute_difference_as_percent_of_the_mean_size": 11.4, "mean_absolute_difference_in_changes_between_members_as_percent_of_their_mean_size": 52.4}, "r²SCAN-D4 against ωB97M-V": {"on_each_member's_sign": {"agree": 3, "disagree": 0}, "on_each_pair's_order": {"agree": 0, "disagree": 0, "too_close_to_tell": 3}, "mean_difference": 2.7, "mean_absolute_difference_as_percent_of_the_mean_size": 3.6, "mean_absolute_difference_in_changes_between_members_as_percent_of_their_mean_size": 62.2}, "ωB97M(2) against ωB97M-V": {"on_each_member's_sign": {"agree": 3, "disagree": 0}, "on_each_pair's_order": {"agree": 2, "disagree": 0, "too_close_to_tell": 1}, "mean_difference": 5.1, "mean_absolute_difference_as_percent_of_the_mean_size": 6.7, "mean_absolute_difference_in_changes_between_members_as_percent_of_their_mean_size": 17.1}}}, {"quantity": "the saddle point's enthalpy over the separate reactants at 298 K, in kJ/mol", "methods_and_checks": ["Single points, in Gaussian bases, on PBE0-D3(BJ) structures, with shared vibrational and spin–orbit terms. CCSD(T) is in a triple-zeta basis, with MP2's correction to quadruple zeta. A member may never have been made. The check that follows covers only the members that are marked as within it. A check on 9 measured activation energies (of β-hydride elimination from alkyls of B, Al and Ga, and of the decay of SiH4, Si2H6 and GeH4) missed its marks, as only 5 gave a saddle in PBE0. With ωB97M-V added for such saddles, 9 of the same cases give one, and ωB97M-V is off by a mean of 10 kJ/mol (6.3%), and most on Si2H6, whose saddle lies under its products. Its changes between like molecules are 83% off, and too few are clear for a verdict."], "members": [{"member": "Mo(NtBu)2(OiPr)2 (X = OiPr, isopropoxo)", "ωB97M-V": 243.8, "PBE0-D3(BJ)": 235.9, "r²SCAN-D4": 217.6, "ωB97M(2)": 243.3}, {"member": "Mo(NtBu)2(OtBu)2 (X = OtBu, tert-butoxo)", "note": "PBE0-D3(BJ) gave no saddle here that could be followed down to both sides, so for this barrier the structures and vibrations of the saddle and the reactants are ωB97M-V's.", "ωB97M-V": 228.5, "PBE0-D3(BJ)": 219.8, "r²SCAN-D4": 200.9, "ωB97M(2)": 232.1}, {"member": "Mo(NtBu)2(StBu)2 (X = StBu, tert-butanethiolato)", "note": "PBE0-D3(BJ) gave no saddle here that could be followed down to both sides, so for this barrier the structures and vibrations of the saddle and the reactants are ωB97M-V's.", "ωB97M-V": 208.6, "PBE0-D3(BJ)": 195.1, "r²SCAN-D4": 175.4, "ωB97M(2)": 217.4}], "agreement": {"margin": 4.0, "all methods": {"on_each_member's_sign": {"agree": 3, "disagree": 0}, "on_each_pair's_order": {"agree": 3, "disagree": 0}}, "PBE0-D3(BJ) against ωB97M-V": {"on_each_member's_sign": {"agree": 3, "disagree": 0}, "on_each_pair's_order": {"agree": 3, "disagree": 0}, "mean_difference": -10.0, "mean_absolute_difference_as_percent_of_the_mean_size": 4.4, "mean_absolute_difference_in_changes_between_members_as_percent_of_their_mean_size": 15.9}, "r²SCAN-D4 against ωB97M-V": {"on_each_member's_sign": {"agree": 3, "disagree": 0}, "on_each_pair's_order": {"agree": 3, "disagree": 0}, "mean_difference": -29.0, "mean_absolute_difference_as_percent_of_the_mean_size": 12.8, "mean_absolute_difference_in_changes_between_members_as_percent_of_their_mean_size": 19.9}, "ωB97M(2) against ωB97M-V": {"on_each_member's_sign": {"agree": 3, "disagree": 0}, "on_each_pair's_order": {"agree": 3, "disagree": 0}, "mean_difference": 3.97, "mean_absolute_difference_as_percent_of_the_mean_size": 1.9, "mean_absolute_difference_in_changes_between_members_as_percent_of_their_mean_size": 26.4}}}]}